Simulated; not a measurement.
{"formula": "Ti3Sn2O10", "space_group": "Cmm2", "property": "vacancy", "of": {"defect": "O vacancy", "site": ["O", "4e", 0, 0.1913, 0.8978], "charge": 0}, "method": {"name": "r²SCAN supercell, relaxed in a fixed cell", "program": "dft", "known_error": "In 25 pure metals the vacancy's energy was 0.3 eV from the measured one on average and up to 1.1 eV off, and O's in twelve oxides 0.8 eV and up to 1.9; no alloy or metallic compound was checked, and of magnetic compounds only two oxides, whose O vacancies were 0.3 and 0.9 eV too high."}, "notes": ["It is in a supercell of 120 atoms that repeats every 9.3 Å.", "In the compound the chemical potential of O is at most its element's, and wherever it is lower, the vacancy costs less by as much.", "Only the neutral defect was calculated, though in a crystal with a gap a charged one may cost less.", "An element's sites are numbered in the order in which the structure lists them.", "The values leave out spin–orbit coupling.", "The remaining notes are on the crystal's structure and ground state.", "The gap in r²SCAN is typically 20 to 30% too narrow, by our tests."], "structure": {"cell": {"a": 6.591, "b": 6.597, "c": 15.296}, "sites": [["Ti", "2a", 0, 0, 0], ["Ti", "2a", 0, 0, 0.192], ["Ti", "2a", 0, 0, 0.3916], ["Ti", "2a", 0, 0, 0.591], ["Ti", "2b", 0, 0.5, 0.0917], ["Ti", "2b", 0, 0.5, 0.6894], ["Sn", "2a", 0, 0, 0.791], ["Sn", "2b", 0, 0.5, 0.2893], ["Sn", "2b", 0, 0.5, 0.4926], ["Sn", "2b", 0, 0.5, 0.8946], ["O", "4d", 0.297, 0, 0.3909], ["O", "4d", 0.2999, 0, 0.1869], ["O", "4d", 0.2999, 0, 0.5951], ["O", "4d", 0.3011, 0, 0.9993], ["O", "4d", 0.3088, 0, 0.7879], ["O", "4e", 0, 0.1876, 0.2906], ["O", "4e", 0, 0.1877, 0.4907], ["O", "4e", 0, 0.1913, 0.8978], ["O", "4e", 0, 0.1941, 0.0935], ["O", "4e", 0, 0.1994, 0.6858]], "relaxed_in": "r²SCAN", "starting_structure": "a calculated one from the Materials Project"}, "values": {"formation_energy_with_its_atom_put_in_its_element_eV": 4.16, "the_same_with_no_atom_moved_eV": 5.01, "element_as": "O₂ molecules", "change_of_net_moment_muB": 0.0}, "ground_state": {"method": "r²SCAN", "program": "dft", "energy_above_hull_meV_per_atom": 36, "magnetic_order": "none"}, "notes_on_the_results": {"notes": ["Of the sites that DFT relaxed, the cheapest is O8.", "Relaxing moves the nearest atoms: 1 Ti by 0.29 Å outwards; 2 Sn by 0.20 to 0.31 Å inwards. The only distance that shortens by 0.4 Å or more, to under 3.6 Å, is Sn–Sn, from 3.66 to 3.14 Å.", "The crystal's gap in r²SCAN is 2.20 eV, and the vacancy leaves 2.0 electrons in it, about 0.5 eV above the valence band.", "The vacancy is set against the supercell relaxed without it, which lies 0.03 eV under the undistorted crystal. A learned potential (PET-OMat) gave DFT its first guesses. It also pushed the atoms around this vacancy to look for other minima, and the lowest that it reached in that way wasn't relaxed by DFT. From the undistorted crystal, DFT reached the same energy. Also relaxed: O7, at the same energy (its largest move is Sn's 0.77 Å, its shortest new contact is Sn–Ti at 3.19 Å and its highest filled level lies about 0.4 eV above the valence band); O6 from the undistorted crystal, 0.01 eV higher (its largest move is Sn's 0.78 Å, its shortest new contact is Sn–Ti at 3.19 Å and its highest filled level lies about 0.4 eV above the valence band); O1, 0.08 eV higher (its largest move is Ti's 0.20 Å and its highest filled level lies about 0.7 eV above the valence band); O5, 0.09 eV higher; O10 from the undistorted crystal, 0.11 eV higher; O3, 0.13 eV higher; O2, 0.18 eV higher; O9, 0.59 eV higher; O10 from its first guess, 0.61 eV higher; O6 from its first guess, 1.02 eV higher; O4, 1.10 eV higher."]}, "run_times": {"this_property": ["The learned potential PET-OMat, relaxations of a supercell with a vacancy (119 atoms, 10 defect positions): 4.3 min on 16 vCPUs (AMD EPYC).", "r²SCAN relaxation in a fixed cell, 11 runs (4 k-points): from 52 s (119 atoms, 6 steps) to 7.3 min (120 atoms, 7 steps) on 4 vCPUs, summing to 35 min.", "r²SCAN relaxation in a fixed cell, 7 runs (119 atoms, 4 k-points): from 24 s (10 steps) to 1.7 min (11 steps) on 16 vCPUs, summing to 7.2 min.", "r²SCAN relaxation in a fixed cell, 5 runs (119 atoms, 4 k-points): from 6 s (spin-polarised, 5 steps) to 8 s (spin-polarised, 11 steps) on one H100 GPU, summing to 32 s.", "r²SCAN single point, 43 runs: from 25 s (30 atoms, 64 k-points) to 4.8 min (119 atoms, 4 k-points, spin-polarised) on 4 vCPUs, summing to 95 min.", "r²SCAN single point, 13 runs: from 10 s (119 atoms, 4 k-points) to 2.0 min (119 atoms, 4 k-points, spin-polarised) on 16 vCPUs, summing to 7.6 min.", "r²SCAN single point (30 atoms, 16 k-points): 11 s on 4 vCPUs (Intel Xeon 6975P-C).", "Together these used 14 vCPU-hours and 32 s of an H100.", "Its runs, timed or not, include those on the perfect crystal, but not any shared ones behind its element's energy."]}}